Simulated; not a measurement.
{"formula": "CaF2", "space_group": "Fm-3m", "property": "a first look at the mean thermal expansion and, from orthorhombic up, each axis's", "method": {"name": "quasi-harmonic phonons in a learned potential, starting from the crystal as relaxed in r²SCAN", "program": "the learned potential PET-MAD", "settings": {"potential": "PET-MAD"}, "run_in": "PET-MAD", "by_quantity": ["bulk modulus: PET-MAD, Reuss's bound at 300 K, on a structure that the potential relaxed and DFT didn't", "Grüneisen parameter, linear thermal expansion: PET-MAD, quasi-harmonic to first order, on a structure that the potential relaxed and DFT didn't, at 300 K", "heat capacity: PET-MAD, quasi-harmonic to first order, at constant pressure, on a structure that the potential relaxed and DFT didn't, at 300 K", "mean linear thermal expansion: PET-MAD, quasi-harmonic to first order, on a structure that the potential relaxed and DFT didn't"], "in_general": "The potential, not DFT, relaxes the crystal, whose phonons are calculated with it pulled and pushed. Grüneisen's relation gives the expansion, at the volume of 0 K. A potential's phonons can change erratically with strain. Which axis expands most is often wrong. The potential gives the forces and stresses. Our own scripts relax the crystal and take its compliance and force constants by finite differences, phonopy interpolates those, and the scripts sum over the modes.", "caveats": ["This first-order formula was chosen here over the full quasi-harmonic one because it matched measured expansions better, and this crystal may have been among those compared."]}, "values": {"mean_linear_thermal_expansion_at_300_K_by_a_learned_potential_in_10⁻⁶/K": 12.0, "mean_linear_thermal_expansion_from_300_to_1000_K_by_a_learned_potential_in_10⁻⁶/K": 13.3, "mean_Grüneisen_parameter_at_300_K_by_a_learned_potential": 1.12, "thermal_pressure_coefficient_at_300_K_by_a_learned_potential_in_MPa/K": 3.0, "Reuss_bulk_modulus_at_300_K_by_a_learned_potential_in_GPa": "81.3 (and 85.7 at 0 K without vibrations)", "heat_capacity_at_constant_pressure_at_300_K_by_a_learned_potential_in_J/(K·mol_of_atoms)": 22.3, "thermal_expansion_along_a_at_300_K_by_a_learned_potential_in_10⁻⁶/K": 12.0, "thermal_expansion_along_b_at_300_K_by_a_learned_potential_in_10⁻⁶/K": 12.0, "thermal_expansion_along_c_at_300_K_by_a_learned_potential_in_10⁻⁶/K": 12.0}, "structure": {"cell": {"a": 5.439}, "sites": [["Ca", "4a", 0, 0, 0], ["F", "8c", 0.25, 0.25, 0.25]], "relaxed_in": "r²SCAN", "starting_structure": "a measured one from the Crystallography Open Database"}, "notes_on_the_results": {"notes": ["Thermal expansion, quasi-harmonic to first order, in the learned potential PET-MAD, which learned r²SCAN. The potential itself relaxed the crystal, to 13.50 Å³ per atom, and every value here is for that structure, which DFT didn't relax. The phonons are on a dense mesh, with the crystal pulled and pushed a little. It leaves out electrons, spins, defects, melting and other changes of phase, and any anharmonicity beyond the modes' shift with strain.", "At 300 K the mean linear coefficient is 12.0 × 10⁻⁶/K. The mean coefficient is 4.6 at 100 K, 10.1 at 200 K, 12.8 at 400 K, 13.2 at 500 K, 13.5 at 700 K, 13.7 at 1000 K and 13.8 at 1300 K, and averages 13.3 from 300 to 1000 K. The modes and the stiffness are kept as at 0 K, so a real crystal's coefficient usually rises further when hot.", "At 300 K the coefficient is the mean Grüneisen parameter, 1.12, times the heat capacity, 2.68 J/(K cm³), over three times the bulk modulus, 83.2 GPa by Reuss's bound, all at the volume that zero-point motion gives at 0 K. The first two multiply to the thermal pressure coefficient, by which the pressure rises at fixed volume: 3.00 MPa/K.", "The lowest third of the modes, at 153 cm⁻¹ on average and with 54% of their kinetic energy on F, have a Grüneisen parameter of 0.49, and add 1.9 × 10⁻⁶/K to the mean coefficient. For the middle third (248 cm⁻¹, 59% on F) those are 1.60 and 5.8, and for the highest (341 cm⁻¹, 87% on F) 1.32 and 4.3.", "Zero-point motion changes the static crystal's volume by +0.82%, and warming to 300 K by a further +0.61%. That takes the bulk modulus from the static crystal's 85.7 GPa to 81.3. The heat capacity at 300 K is 22.0 J/(K·mol of atoms) at constant volume, and 22.3 at constant pressure."]}, "run_times": {"this_calculation": ["The learned potential PET-MAD, relaxation (3 atoms): 15 s on 4 vCPUs (AMD EPYC).", "The learned potential PET-MAD, relaxation, and quasi-harmonic phonons in supercells (3-atom unit cell): 42 s on 4 vCPUs (AMD EPYC).", "Together these used 3.8 vCPU-minutes."]}}